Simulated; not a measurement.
{"series": "Binding of CN⁻, to give M(I) with 1 × cyanide, at a net charge of 0", "what_changes": "the element M", "about": "These values are gathered from the members' own records, and the series may have further members that aren't given here. A pair of members is compared in the methods that have both. The methods disagree on it if two put it in opposite orders, each by more than any stated margin, and it's otherwise too close to tell if one is within that margin. Signs are counted likewise. A percentage is null where the mean size is within the margin. Agreement between methods doesn't show that they're right.", "quantities": [{"quantity": "log₁₀ K of binding, with 12 outer waters", "methods_and_checks": ["Single points in def2-TZVPD and SMD water, with any CCSD(T) in a local approximation (DLPNO) and near its basis limit, on B3LYP-D4's structures and vibrations of the lowest forms that a learned potential proposed, at 25 °C. Any CCSD(T) has ωB97M-V's outer waters. All methods share their arrangements, which scatter by about 6 kJ/mol a solute, so small differences between members may be chance. Against 553 binding constants that were measured, or follow from measured constants, ωB97M-V's values with 12 outer waters were 2.5 powers of ten off on average (50% of their mean size), with a mean error of +1.8. The other methods' average misses were: PBE0-D3(BJ) 3.3, r²SCAN-D4 2.9, CCSD(T) 2.5 (on 131). Between like-charged cases that differ only in the ion or the ligand, the 2741 changes were off by 67% of their measured mean size, and 92% of the 1754 of a power of ten or more had the right sign. Within one oxidation state, the 2708 changes were off by 67% of their measured mean size, and 92% of the 1736 of a power of ten or more had the right sign. The check of ωB97M-V, whose marks were 2 powers of ten, 50% and 85%, was missed."], "members": [{"member": "Cu", "note": "[Cu(H₂O)₄]⁺ + CN⁻ ⇌ [Cu(CN)(H₂O)₃] + H₂O.", "ωB97M-V": 13.2, "PBE0-D3(BJ)": 14.3, "r²SCAN-D4": 18.4, "CCSD(T)": 15.9}, {"member": "Ag", "note": "[Ag(H₂O)₄]⁺ + CN⁻ ⇌ [Ag(CN)(H₂O)] + 3 H₂O. Its record lists a doubt.", "ωB97M-V": 10.3, "PBE0-D3(BJ)": 13.1, "r²SCAN-D4": 14.1}], "agreement": {"margin": 0.5, "all methods": {"on_each_member's_sign": {"agree": 2, "disagree": 0}, "on_each_pair's_order": {"agree": 1, "disagree": 0}}, "PBE0-D3(BJ) against ωB97M-V": {"on_each_member's_sign": {"agree": 2, "disagree": 0}, "on_each_pair's_order": {"agree": 1, "disagree": 0}, "mean_difference": 1.95, "mean_absolute_difference_as_percent_of_the_mean_size": 16.6, "mean_absolute_difference_in_changes_between_members_as_percent_of_their_mean_size": 58.6}, "r²SCAN-D4 against ωB97M-V": {"on_each_member's_sign": {"agree": 2, "disagree": 0}, "on_each_pair's_order": {"agree": 1, "disagree": 0}, "mean_difference": 4.5, "mean_absolute_difference_as_percent_of_the_mean_size": 38.3, "mean_absolute_difference_in_changes_between_members_as_percent_of_their_mean_size": 48.3}}}, {"quantity": "log₁₀ K of binding, with no outer waters", "methods_and_checks": ["Single points in def2-TZVPD and SMD water, with any CCSD(T) in a local approximation (DLPNO) and near its basis limit, on B3LYP-D4's structures and vibrations of the lowest forms that a learned potential proposed, at 25 °C. Each species' form was chosen by ωB97M-V, allowing for outer waters, and so needn't be its lowest without them, or in another method. Against 553 binding constants that were measured, or follow from measured constants, ωB97M-V's values with no outer waters were 9.3 powers of ten off on average (185% of their mean size), with a mean error of +9.3. The other methods' average misses were: PBE0-D3(BJ) 10.0, r²SCAN-D4 10.1, LC-ωPBE-D3(BJ) 10.4, CCSD(T) 9.1 (on 188). Between like-charged cases that differ only in the ion or the ligand, the 2741 changes were off by 121% of their measured mean size, and 93% of the 1754 of a power of ten or more had the right sign. Within one oxidation state, the 2708 changes were off by 120% of their measured mean size, and 93% of the 1736 of a power of ten or more had the right sign. The check of ωB97M-V, whose marks were 2 powers of ten, 50% and 85%, was missed."], "members": [{"member": "Cu", "note": "[Cu(H₂O)₄]⁺ + CN⁻ ⇌ [Cu(CN)(H₂O)₃] + H₂O.", "ωB97M-V": 17.3, "PBE0-D3(BJ)": 19.6, "r²SCAN-D4": 23.2, "LC-ωPBE-D3(BJ)": 19.8, "CCSD(T)": 20.0}, {"member": "Ag", "note": "[Ag(H₂O)₅]⁺ + CN⁻ ⇌ [Ag(CN)(H₂O)₂] + 3 H₂O. Its record lists a doubt.", "ωB97M-V": 17.9, "PBE0-D3(BJ)": 21.1, "r²SCAN-D4": 21.0, "LC-ωPBE-D3(BJ)": 20.7, "CCSD(T)": 21.6}], "agreement": {"margin": 0.5, "all methods": {"on_each_member's_sign": {"agree": 2, "disagree": 0}, "on_each_pair's_order": {"agree": 0, "disagree": 1}}, "PBE0-D3(BJ) against ωB97M-V": {"on_each_member's_sign": {"agree": 2, "disagree": 0}, "on_each_pair's_order": {"agree": 1, "disagree": 0}, "mean_difference": 2.75, "mean_absolute_difference_as_percent_of_the_mean_size": 15.6, "mean_absolute_difference_in_changes_between_members_as_percent_of_their_mean_size": 150.0}, "r²SCAN-D4 against ωB97M-V": {"on_each_member's_sign": {"agree": 2, "disagree": 0}, "on_each_pair's_order": {"agree": 0, "disagree": 1}, "mean_difference": 4.5, "mean_absolute_difference_as_percent_of_the_mean_size": 25.6, "mean_absolute_difference_in_changes_between_members_as_percent_of_their_mean_size": 466.7}, "LC-ωPBE-D3(BJ) against ωB97M-V": {"on_each_member's_sign": {"agree": 2, "disagree": 0}, "on_each_pair's_order": {"agree": 1, "disagree": 0}, "mean_difference": 2.65, "mean_absolute_difference_as_percent_of_the_mean_size": 15.1, "mean_absolute_difference_in_changes_between_members_as_percent_of_their_mean_size": 50.0}, "CCSD(T) against ωB97M-V": {"on_each_member's_sign": {"agree": 2, "disagree": 0}, "on_each_pair's_order": {"agree": 1, "disagree": 0}, "mean_difference": 3.2, "mean_absolute_difference_as_percent_of_the_mean_size": 18.2, "mean_absolute_difference_in_changes_between_members_as_percent_of_their_mean_size": 166.7}}}, {"quantity": "the product's shortest bond from the centre to that ligand, in Å", "methods_and_checks": ["B3LYP-D4 in C-PCM water, with no outer waters. Each species' form was chosen by ωB97M-V, allowing for outer waters, and so needn't be its lowest without them, or in another method."], "members": [{"member": "Cu", "note": "In [Cu(CN)(H₂O)₃].", "B3LYP-D4": 1.882}, {"member": "Ag", "note": "In [Ag(CN)(H₂O)₂].", "B3LYP-D4": 2.045}]}]}